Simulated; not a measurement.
{"fragment": "O2", "formula": "O2", "covered_by": "(Cp)*, 3 in the cell, or 1.9 a nm²", "abbreviations": {"Cp": "cyclopentadienyl, C5H5"}, "face": "Ir(111)", "about": "Part of a network of reactions for the thermal atomic layer deposition of Ir on itself. The slab was cut from the crystal at rev-vdW-DF2's lattice (a = 3.859 Å), and is 11.1 Å thick, with its lowest 67% of atoms held. In rev-vdW-DF2's tests of this slab with Cl, CO and an adatom, a finer k-mesh than the energies' moved an energy of adsorption by up to 0.02 eV (1.0%), a wider cell (where the site was the same) by 0.05 eV (2.3%), and more held layers by 0.06 eV (2.9%), where the percentages are of those energies' mean size.", "method": "Plane-wave PAW DFT in our DFT code. rev-vdW-DF2 made the structures and vibrations, from starts that learned potentials proposed, and r²SCAN+rVV10, optB88-vdW and RPBE are single points on those structures. optB88-vdW is close kin to rev-vdW-DF2, so their agreement shows little. RPBE has no dispersion, so it binds large fragments too weakly, to the slab and to each other. A star marks what is adsorbed. Energies are electronic, with no zero-point energy unless they say so. PET-MAD ran with D3 dispersion. The slab is Ir150, with its lowest 100 atoms held, in a cell of 1.61 nm² by 27.5 Å, with a dipole correction. Its k-mesh is 2×2 shifted for structures and 3×3 shifted for energies, which are extrapolated from a Gaussian smearing of 0.2 eV. Each energy had a search for lower electronic states. rev-vdW-DF2's also tested for a magnet, and the other methods have spin only where it found one. In a bond or a structure the slab's atoms are marked (s) and the layer's (l), and z is from the slab's highest atom under the layer alone. Atoms count as bonded within 1.22 times the sum of their covalent radii plus 0.1 Å, and hollows of different stacking aren't told apart. Wavenumbers are with the slab held still, so by the reduced mass the stretch of a bond to one of its atoms is too low, by up to about half where that atom is much the lighter. The layer is held still too, so the stretch of a heavy atom's bond to one of its light atoms can be several times too low. The layer's copies are spectators, and whatever the equation names is added to them. Every structure has that same count, which stay whole on the slab but are arranged anew, and its energy is taken against the layer alone, as its own search arranged it, which needn't be the lowest way. What is added can squeeze the spectators into the rest of a small cell, which can cost more than on a wide face at this coverage. Only a metal atom that is added, bare or in a complex, may bond to spectators, and not if one of its ligands is their like. Any other bond to one counts as another species, and so as another step. Whether such a layer would form, or last at a process's temperature, isn't tested here.", "the_layer_alone_in_rev-vdW-DF2": {"copies_by_their_bonds": {"C to 1 Ir (×5)": 3}}, "known_errors": ["Against 9 binding energies of H, O and small molecules on Ru, Rh and Ir, derived from measurements, the mean absolute error was 0.33 eV (29% of the mean size) in rev-vdW-DF2, 0.49 (43%) in r²SCAN+rVV10, 0.33 (29%) in optB88-vdW and 0.29 (25%) in RPBE. In rev-vdW-DF2, all of them were too strong. RPBE's error is mostly that of NH₃ and two alkanes, which it binds too weakly or not at all. In rev-vdW-DF2, 7 differences between them of over 0.2 eV (0.61 on average) were 25% off, and 100% had the right sign. So rev-vdW-DF2 missed our pass mark (0.2 eV and 25%, with differences under 50% off and 85% right in sign). Trends between faces are barely tested. No measured case had a halogen, a precursor or a large ligand, or was on Mo or a compound.", "That check is of clean faces. Among spectators only two values were checked, water's binding among O on Ru and CO's barrier to burning among O on Rh (with 0.44 of a layer, against the measured 0.5), and the mean absolute error was 0.18 eV (20% of the mean size) in rev-vdW-DF2, 0.33 (37%) in r²SCAN+rVV10, 0.18 (21%) in optB88-vdW and 0.27 (30%) in RPBE. These are too few for a pass.", "A lower arrangement may exist. A fragment that is no step's reactant has seldom had such a start.", "Of 161 random states and tops on covered faces, a search twice as long from another seed found one lower by over 0.1 eV for 29 (18%), by 1.12 eV at most, and only a higher one for 25. It found one for 1 of the 2 that had none.", "In 14 random cases with no spin in the narrower cells, VASP's r²SCAN+rVV10 gave the saddles' heights over their two ends within 0.008 eV of this program's on average (1.0% of their mean size), and 0.04 eV at worst."], "search": "The learned potential PET-MAD relaxed 56 starts, and then 32 changes to the lowest. The starts brought the free molecule down onto the layer or into a hole in it, or took its poses from the clean face, so a lower form may lie behind a barrier. Some were set aside, as it bonded to a spectator (4 starts); it broke up (1 start). Another learned potential relaxed the lowest again. DFT relaxed 4 of the proposed structures.", "reaction": "O2(g) → O2*", "its_energy_eV": {"covered": {"rev-vdW-DF2": -1.69, "r²SCAN+rVV10": -1.64, "optB88-vdW": -1.74, "RPBE": -0.92, "range": "0.82 eV, 55% of their mean size (0.10 eV without RPBE)", "signs": "agree"}, "clean": {"rev-vdW-DF2": -1.59, "r²SCAN+rVV10": -1.55, "optB88-vdW": -1.61, "RPBE": -0.87}}, "rise_from_the_clean_face_eV": {"rev-vdW-DF2": -0.1, "r²SCAN+rVV10": -0.1, "optB88-vdW": -0.13, "RPBE": -0.05, "range": "0.08 eV, of values near zero (0.03 eV without RPBE)", "signs": "agree"}, "in_rev-vdW-DF2": {"bonded": "O to 1 Ir (×2)", "bonded_on_the_clean_face": "O to 1 Ir (×2)", "bonds_to_the_slab_Å": {"O1–Ir(s)": [1.99], "O2–Ir(s)": [1.98]}, "own_bonds_Å": {"O1–O2": 1.44}, "bader_charge_e": -0.79, "bader_charges_e": {"O1": -0.4, "O2": -0.39}, "work_function_eV": {"the_layer_alone": 4.04, "with_it": 4.19}, "wavenumbers_cm-1": "139 209 254 431 566 646", "to_the_nearest_spectators_Å": ["O1–H(l) 2.44", "O2–H(l) 3.13", "O1–H(l) 3.51"], "structure_Å": "O1 0.00 0.00 1.79; O2 0.74 -1.23 1.79; Ir(s) -0.30 0.55 -0.09; Ir(s) 1.06 -1.76 -0.09; H(l) 1.73 1.61 2.36; H(l) 2.42 -3.77 2.53; H(l) -3.27 -1.09 2.47"}, "notes": ["Some of the clean face's values are from a cell of another width."], "doubts": ["Some of these results are doubtful; see the notes after them."], "notes_on_the_results": {"doubts": ["In rev-vdW-DF2 1 of 4 starts of O2* didn't stay as they were. The lowest of those became 2 O*, 1.33 eV below the given state, which may be short-lived."]}, "run_times": ["a search for a fragment's layers with the learned potential PET-MAD (230 atoms): 4,885 s on 16 vCPUs (AMD EPYC).", "anneals by molecular dynamics, and relaxations with a learned potential, and not DFT (180 atoms): 146 s on one shared H100.", "relaxations with a learned potential, and not DFT, 2 runs (180 to 182 atoms): 1 to 2 s each on one shared H100.", "rev-vdW-DF2 relaxation of a slab in our DFT code, 9 runs (180 to 182 atoms): 143 to 1,832 s each on 16 vCPUs (AMD EPYC, Intel Xeon).", "a run of our DFT code that needed more memory, 3 runs (180 to 182 atoms): 338 to 474 s each on 16 vCPUs (AMD EPYC, Intel Xeon).", "rev-vdW-DF2 single point on a slab in our DFT code, with a search for lower electronic states, 3 runs (180 to 182 atoms): 698 to 957 s each on 32 vCPUs (AMD EPYC, Intel Xeon).", "a search for a fragment's poses with the learned potential PET-MAD (152 atoms): 382 s on 16 vCPUs (Intel Xeon).", "a search for a fragment's poses among spectators with the learned potential PET-MAD (182 atoms): 714 s on 16 vCPUs (Intel Xeon).", "r²SCAN+rVV10 single point on a slab in our DFT code, with a search for lower electronic states, 2 runs (180 to 182 atoms): 938 to 1,218 s each on 16 vCPUs (Intel Xeon).", "optB88-vdW single point on a slab in our DFT code, with a search for lower electronic states, 2 runs (180 to 182 atoms): 271 to 444 s each on 16 vCPUs (Intel Xeon).", "RPBE single point on a slab in our DFT code, with a search for lower electronic states, 2 runs (180 to 182 atoms): 253 to 559 s each on 16 vCPUs (Intel Xeon).", "rev-vdW-DF2 single point on a slab in our DFT code, with a search for lower electronic states (180 atoms): 213 s on 16 vCPUs (Intel Xeon).", "rev-vdW-DF2 force constants of an adsorbate by finite differences in our DFT code (182 atoms): 727 s on 16 vCPUs (AMD EPYC)."]}